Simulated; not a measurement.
{"material": "amorphous SiO₂/largely crystalline HfO₂ with an oxide layer of 50% Dy and 50% P", "family": "dipole layers between amorphous silica and largely crystalline hafnia", "design": {"dopant": "Dy", "codopant": "P", "share": 50}, "added_cations_1e14_per_cm2": {"Dy": 3.63, "P": 3.63}, "method": "Learned potentials made this structure. NEP89 quenched the two films, and PET-MAD relaxed them, and then, with every mass set to 25 u, melted the middle of the stack at 5000 K, held it at 3200 K for 4.5 ps, cooled it to 1400 K in 9 ps and then to 100 K, and relaxed it. r²SCAN in our DFT code at 500 eV (PAW, Γ point, dipole correction) then relaxed it for up to 12 steps, towards 0.12 eV/Å. Atoms tagged 0 stayed where the potentials put them, and those tagged 2 moved as one body. The undoped stacks' and crystalline oxides' values were calculated beforehand in our DFT code, with the same PAW files. A threshold shift is the vacuum step of a blank, which is the same stack with a layer of HfO₂, less this stack's. The learned potential is poor for open 4f shells, so it melted Y in place of Dy, and only the DFT relaxation tells the two apart. There Dy is trivalent, with its 4f electrons held in the core, so their levels are left out of the gap. In trials with P alone, no chain of bonds joined the silica to the hafnia in 3 of 16 cells. The shift of such a cell is that of two separate faces with the oxide between them, and not of a bonded gate stack.", "check_against_measurements": "This method missed its check: for six elements, differences between mean shifts were 0.32 V off, where 0.25 was allowed and predicting no change gives 0.44. That supports a large change's direction, and not its size. The other quantities are unchecked. Measured with Dy alone, in other stacks: about −0.25 V from a 1 nm cap, of which an unknown share reached the interface (Van Elshocht et al., Journal of Vacuum Science and Technology B 27, 209, 2009). No measured shift was compared for P.", "limits": "There is no silicon channel, gate metal or fixed charge, and the layer was put at the interface by hand. The potentials have no explicit long-range electrostatics. PET-MAD's energies favour large dipoles more than r²SCAN's do, so it probably exaggerates differences between layers. The slab's free faces can set its gap. The melt's height is fixed by an assumed volume for each oxide, which the added thickness mostly repeats.", "note": "This is one small glass. Its step scatters from glass to glass by 0.6 to 1.2 V, depending on the layer, so only the mean of many is a prediction. A state's shares are as our DFT code divides it among the atoms, and another division would give other shares.", "caution": "Some of these results are doubtful; see the notes after them.", "zero_of_the_shifts": "The blank only adds HfO₂ to HfO₂, which should shift nothing, yet its vacuum step lies 0.26 ± 0.05 V from that of the stack with no layer, for an unknown cause. So the zero of these shifts is unsure by about that much, and those from the blank were mostly more negative than the measured ones. This layer's mean shift is negative from the blank and positive from the stack with no layer, so the calculation doesn't show which way it moves a threshold.", "threshold_shift_of_all_cells_V": {"mean": -0.204, "standard_error": 0.08, "cells": 128, "mean_from_the_stack_with_no_layer": 0.061}, "r2SCAN": {"vacuum_step_hafnia_less_silica_eV": -1.572, "slab_gap_eV": 4.397, "highest_filled_state_shares": {"O": 0.94, "Si": 0.0, "Hf": 0.04, "Dy": 0.02, "P": 0.0}, "lowest_empty_state_shares": {"O": 0.41, "Si": 0.0, "Hf": 0.59, "Dy": 0.0, "P": 0.0}, "threshold_shift_V": 0.028, "largest_force_left_eV_per_angstrom": 0.077, "dopants": {"Dy": {"effective_coordination_number": 5.25, "oxygen_bond_angstrom": 2.222, "share_of_its_oxygens_on_Si": 0.3, "share_of_its_oxygens_on_Hf": 0.4}, "P": {"effective_coordination_number": 3.98, "oxygen_bond_angstrom": 1.534, "share_of_its_oxygens_on_Si": 0.19, "share_of_its_oxygens_on_Hf": 0.38}}, "Si_O_Si_bridges": 42, "oxygens_on_one_Si": 12, "O_O_bonds": 0}, "structure_from_the_learned_potentials": {"cell_angstrom": [10.5, 10.5, 30.0], "elements": "O Si Si Si O O O Si O O O O O O O Si O O Si Si O O Si O O Si O O Si O Si O Si O Si O O O Si O O O O O Si Si O O O Si O O O O Si O O Si O O O O O Si O Si O Si Si Si O O O O O Hf O Hf O O Hf Hf Hf Hf Hf O O O Hf O O O O Hf O Hf O O O O O O O O O O O O O Hf O Hf Hf O Hf Hf O O O O Hf Hf O O O Hf O O Hf O Hf Hf Hf O O O Hf O O O O Hf O O O O Dy P Dy O P O P O O O O O O Dy Dy O O O O P O O", "tags": "111010100110101011000100100011101000011111101111011010101000010100111010111121111111212121222221221212221222122122211111211122211122221122122121111111111111111111111111", "positions_angstrom": [[3.03, 6.791, 11.701], [6.112, 8.878, 10.458], [4.311, 6.552, 10.71], [6.634, 8.382, 7.563], [5.944, 1.598, 12.844], [3.826, 2.789, 8.878], [4.731, 8.009, 10.178], [9.465, 2.589, 8.331], [0.504, 2.255, 7.867], [8.025, 5.731, 14.017], [5.774, 5.994, 11.191], [0.215, 10.23, 7.825], [1.358, 8.079, 15.982], [9.564, 5.928, 6.144], [7.254, 8.368, 11.452], [0.152, 10.073, 6.189], [9.493, 0.483, 12.052], [6.293, 10.271, 16.318], [8.408, 1.641, 5.894], [4.251, 2.934, 7.339], [5.741, 6.997, 7.565], [3.75, 2.731, 13.687], [5.97, 5.375, 7.486], [7.142, 5.053, 6.422], [7.686, 4.398, 11.587], [5.689, 0.572, 6.156], [8.088, 7.968, 7.02], [10.138, 7.206, 8.454], [10.174, 1.44, 10.93], [0.115, 4.929, 10.015], [7.052, 5.339, 10.4], [8.391, 1.663, 7.529], [3.67, 3.769, 10.141], [6.766, 9.087, 9.005], [2.854, 0.858, 6.202], [1.548, 0.157, 5.53], [4.211, 0.313, 5.486], [0.96, 0.857, 10.076], [9.956, 6.429, 9.877], [3.527, 8.06, 14.718], [3.776, 5.353, 9.732], [3.714, 0.19, 12.89], [2.202, 3.486, 10.72], [4.683, 4.481, 7.039], [1.466, 6.706, 12.144], [2.916, 1.324, 13.706], [1.428, 1.478, 13.301], [9.171, 2.079, 9.828], [3.076, 2.492, 6.277], [5.053, 1.343, 19.981], [8.338, 6.287, 10.032], [6.43, 4.784, 8.922], [0.328, 7.243, 11.064], [9.149, 4.119, 7.935], [7.574, 4.346, 13.238], [2.651, 0.53, 7.812], [3.552, 0.83, 19.522], [9.586, 7.378, 6.921], [9.504, 0.503, 5.496], [8.792, 3.213, 5.495], [6.974, 1.133, 5.306], [4.733, 3.389, 11.3], [6.045, 9.573, 6.65], [5.105, 2.991, 12.832], [5.433, 1.809, 7.193], [8.686, 4.574, 6.441], [5.571, 10.282, 11.069], [5.305, 0.109, 12.625], [0.823, 4.108, 11.233], [1.196, 0.878, 8.446], [5.984, 9.562, 13.651], [10.424, 8.464, 6.023], [8.58, 9.435, 16.891], [2.447, 8.517, 18.942], [1.429, 2.728, 21.072], [8.499, 6.243, 18.665], [10.147, 1.305, 22.879], [3.124, 4.201, 20.498], [10.406, 5.418, 18.827], [8.457, 5.171, 20.528], [5.249, 8.628, 15.639], [10.226, 4.108, 20.527], [10.1, 9.266, 20.572], [6.718, 8.76, 20.569], [6.647, 5.084, 24.268], [5.014, 5.053, 20.304], [4.899, 9.036, 24.632], [4.773, 2.59, 21.026], [4.899, 7.668, 23.162], [2.649, 3.185, 18.858], [3.143, 3.833, 22.682], [6.647, 6.552, 22.873], [10.151, 3.833, 22.685], [10.147, 5.082, 24.271], [3.145, 1.304, 22.876], [8.536, 1.42, 19.184], [4.894, 3.787, 24.632], [1.4, 9.032, 24.634], [8.516, 7.923, 21.104], [10.146, 6.552, 22.877], [8.158, 10.265, 20.243], [1.399, 3.786, 24.644], [1.396, 0.975, 24.694], [8.397, 0.979, 24.693], [3.042, 5.796, 18.818], [8.394, 6.23, 24.691], [6.654, 3.831, 22.684], [4.898, 0.977, 24.686], [4.815, 7.961, 20.976], [4.898, 2.418, 23.161], [6.655, 9.081, 22.679], [1.478, 1.484, 19.438], [1.397, 7.667, 23.159], [1.396, 6.229, 24.692], [8.398, 7.669, 23.16], [1.379, 6.814, 19.431], [1.458, 10.446, 20.786], [4.788, 4.924, 17.002], [6.378, 2.043, 19.281], [10.251, 0.199, 19.006], [10.147, 10.329, 24.265], [3.252, 9.396, 20.499], [10.207, 2.667, 19.089], [6.979, 4.895, 18.574], [3.149, 6.553, 22.877], [6.65, 10.333, 24.264], [10.149, 9.082, 22.678], [2.95, 0.78, 15.307], [6.739, 3.971, 20.402], [10.124, 7.958, 18.93], [1.396, 2.42, 23.168], [8.399, 2.422, 23.166], [3.146, 10.329, 24.264], [8.402, 3.787, 24.643], [8.392, 2.634, 20.916], [1.446, 5.279, 20.844], [3.146, 5.082, 24.269], [6.651, 1.304, 22.874], [4.808, 7.835, 17.325], [4.899, 6.229, 24.694], [8.401, 9.036, 24.635], [5.15, 6.163, 18.408], [3.146, 9.081, 22.677], [1.256, 7.917, 21.092], [8.522, 3.263, 13.855], [5.987, 4.127, 13.544], [0.229, 9.36, 17.238], [8.103, 6.812, 15.132], [2.794, 4.454, 16.938], [8.96, 7.908, 14.52], [2.176, 7.351, 14.937], [6.901, 7.466, 19.015], [7.8, 0.106, 16.291], [8.271, 0.361, 14.831], [1.38, 7.502, 13.565], [1.071, 5.155, 12.438], [1.9, 0.618, 17.534], [6.646, 7.307, 15.268], [0.403, 0.568, 15.663], [8.185, 9.332, 13.037], [9.921, 1.758, 13.952], [1.587, 2.737, 16.093], [8.59, 6.33, 16.507], [5.412, 10.362, 20.518], [2.315, 5.894, 15.31], [1.708, 1.231, 16.15], [8.09, 1.346, 17.174], [10.474, 2.841, 11.768]]}, "structure_after_r2SCAN": {"cell_angstrom": [10.5, 10.5, 30.0], "elements": "O Si Si Si O O O Si O O O O O O O Si O O Si Si O O Si O O Si O O Si O Si O Si O Si O O O Si O O O O O Si Si O O O Si O O O O Si O O Si O O O O O Si O Si O Si Si Si O O O O O Hf O Hf O O Hf Hf Hf Hf Hf O O O Hf O O O O Hf O Hf O O O O O O O O O O O O O Hf O Hf Hf O Hf Hf O O O O Hf Hf O O O Hf O O Hf O Hf Hf Hf O O O Hf O O O O Hf O O O O Dy P Dy O P O P O O O O O O Dy Dy O O O O P O O", "tags": "111010100110101011000100100011101000011111101111011010101000010100111010111121111111212121222221221212221222122122211111211122211122221122122121111111111111111111111111", "positions_angstrom": [[2.948, 6.841, 11.582], [6.034, 8.946, 10.427], [4.23, 6.638, 10.591], [6.634, 8.382, 7.563], [5.881, 1.796, 12.718], [3.826, 2.789, 8.878], [4.634, 8.122, 10.113], [9.465, 2.589, 8.331], [0.504, 2.255, 7.867], [7.915, 5.899, 13.998], [5.69, 6.098, 11.088], [0.215, 10.23, 7.825], [1.307, 8.376, 15.812], [9.564, 5.928, 6.144], [7.104, 8.406, 11.481], [0.152, 10.073, 6.189], [9.45, 0.564, 12.027], [6.319, 10.441, 16.276], [8.408, 1.641, 5.894], [4.251, 2.934, 7.339], [5.741, 6.997, 7.565], [3.642, 2.89, 13.552], [5.97, 5.375, 7.486], [7.142, 5.053, 6.422], [7.62, 4.528, 11.597], [5.689, 0.572, 6.156], [8.088, 7.968, 7.02], [10.138, 7.206, 8.454], [10.184, 1.496, 10.922], [0.021, 4.997, 10.025], [6.994, 5.419, 10.377], [8.391, 1.663, 7.529], [3.607, 3.867, 10.06], [6.766, 9.087, 9.005], [2.854, 0.858, 6.202], [1.548, 0.157, 5.53], [4.211, 0.313, 5.486], [0.965, 0.892, 10.079], [9.879, 6.49, 9.874], [3.478, 8.347, 14.552], [3.715, 5.439, 9.594], [3.67, 0.366, 12.738], [2.135, 3.597, 10.642], [4.683, 4.481, 7.039], [1.402, 6.808, 12.076], [2.842, 1.467, 13.563], [1.344, 1.526, 13.175], [9.166, 2.102, 9.824], [3.076, 2.492, 6.277], [5.001, 1.729, 19.834], [8.26, 6.384, 9.993], [6.43, 4.784, 8.922], [0.23, 7.328, 11.039], [9.149, 4.119, 7.935], [7.488, 4.5, 13.243], [2.651, 0.53, 7.812], [3.492, 1.214, 19.409], [9.586, 7.378, 6.921], [9.504, 0.503, 5.496], [8.792, 3.213, 5.495], [6.974, 1.133, 5.306], [4.672, 3.585, 11.233], [6.045, 9.573, 6.65], [5.024, 3.174, 12.755], [5.433, 1.809, 7.193], [8.686, 4.574, 6.441], [5.561, 10.406, 10.971], [5.263, 0.308, 12.5], [0.772, 4.202, 11.219], [1.196, 0.878, 8.446], [5.936, 9.808, 13.575], [10.424, 8.464, 6.023], [8.662, 9.677, 16.809], [2.292, 8.948, 18.743], [1.372, 3.133, 20.923], [8.445, 6.656, 18.583], [10.097, 1.714, 22.725], [3.067, 4.602, 20.363], [10.352, 5.797, 18.711], [8.402, 5.563, 20.411], [5.203, 8.899, 15.499], [10.165, 4.491, 20.381], [10.046, 9.661, 20.426], [6.657, 9.16, 20.412], [6.597, 5.493, 24.113], [4.96, 5.444, 20.193], [4.848, 9.445, 24.478], [4.724, 2.98, 20.871], [4.848, 8.077, 23.007], [2.594, 3.568, 18.732], [3.092, 4.243, 22.527], [6.596, 6.961, 22.719], [10.1, 4.243, 22.53], [10.096, 5.492, 24.116], [3.094, 1.714, 22.722], [8.491, 1.794, 19.024], [4.844, 4.196, 24.478], [1.349, 9.442, 24.479], [8.456, 8.307, 20.94], [10.096, 6.962, 22.723], [8.119, 10.652, 20.096], [1.348, 4.195, 24.49], [1.346, 1.385, 24.54], [8.346, 1.388, 24.539], [2.989, 6.178, 18.686], [8.343, 6.64, 24.537], [6.604, 4.241, 22.53], [4.848, 1.386, 24.532], [4.742, 8.36, 20.806], [4.847, 2.827, 23.006], [6.604, 9.49, 22.524], [1.422, 1.878, 19.307], [1.346, 8.077, 23.004], [1.345, 6.638, 24.537], [8.347, 8.079, 23.005], [1.319, 7.173, 19.3], [1.4, 10.852, 20.672], [4.755, 5.246, 16.911], [6.327, 2.424, 19.128], [10.219, 0.587, 18.879], [10.096, 10.739, 24.11], [3.157, 9.771, 20.339], [10.147, 3.052, 18.938], [6.928, 5.291, 18.472], [3.098, 6.963, 22.723], [6.599, 10.742, 24.109], [10.099, 9.491, 22.523], [2.901, 0.978, 15.183], [6.686, 4.351, 20.266], [10.07, 8.327, 18.825], [1.346, 2.83, 23.014], [8.348, 2.831, 23.012], [3.096, 10.738, 24.109], [8.352, 4.197, 24.488], [8.348, 3.025, 20.767], [1.389, 5.677, 20.723], [3.095, 5.491, 24.114], [6.6, 1.713, 22.719], [4.696, 8.149, 17.181], [4.848, 6.639, 24.54], [8.35, 9.445, 24.48], [5.107, 6.516, 18.287], [3.096, 9.49, 22.522], [1.265, 8.329, 20.937], [8.443, 3.434, 13.877], [5.893, 4.289, 13.517], [0.345, 9.688, 17.18], [8.053, 7.024, 15.051], [2.763, 4.788, 16.813], [8.954, 8.053, 14.395], [2.139, 7.632, 14.793], [6.825, 7.87, 18.857], [7.818, 0.292, 16.206], [8.241, 0.506, 14.729], [1.34, 7.709, 13.427], [1.028, 5.256, 12.421], [1.922, 0.988, 17.431], [6.623, 7.601, 15.16], [0.367, 0.908, 15.627], [8.12, 9.463, 12.961], [9.83, 1.902, 13.872], [1.659, 3.044, 15.916], [8.519, 6.587, 16.439], [5.373, 10.758, 20.376], [2.3, 6.185, 15.188], [1.712, 1.547, 16.028], [8.066, 1.581, 17.032], [10.424, 2.931, 11.743]]}, "notes_on_the_results": {"known_limit": "Where our DFT code holds a lanthanide's 4f shell in the core, it uses pslibrary's PAW files with an added f projector. That projector was set by agreement with VASP, so a repeat in VASP isn't wholly independent. "}, "run_times": ["melt and quench of 2 cells with the learned potential PET-MAD, 64 runs (168 atoms): 2,572 to 6,268 s each on 4 vCPUs (AMD EPYC, Intel Xeon).", "r²SCAN relaxation in our DFT code, 128 runs (168 atoms): 143 to 1,090 s each on 16 vCPUs (AMD EPYC, Intel Xeon).", "HSE06 single point in our DFT code, 4 runs (168 atoms): 658 to 1,428 s each on 16 vCPUs (AMD EPYC, Intel Xeon)."]}